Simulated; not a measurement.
{"formula": "MnAl2Se2S2", "space_group": "C2", "property": "spontaneous polarisation and its reversal", "method": {"name": "r²SCAN, by the Berry phase along a path from a relaxed non-polar structure, at 0 K", "program": "The DFT code, with our own scripts for that structure, the path, the branch and the barrier", "known_error": "The error of these figures isn't known, since our tests against measurement counted no such run."}, "notes": ["Of five far references that were found, DFT was given only the one that a learned potential, PET-OMat, chose after relaxing each itself. No value here is the potential's.", "References were sought only in the cell of the crystal's magnetic order. An antipolar order that needs a larger cell wasn't tried, and could lie far lower, even below the crystal.", "The search can miss a real ferroelectric, as in our tests it did NaNO₂, which reverses by turning its groups.", "The remaining notes are on the crystal's structure and ground state.", "r²SCAN can choose the wrong magnetic order, or give one to a crystal that really has none."], "caution": "Some of these results are doubtful; see the notes after them.", "values": {"spontaneous_polarisation_μC_per_cm2": null, "switching_barrier_upper_bound_meV_per_atom": null, "polar_well_depth_upper_bound_meV_per_atom": null, "ideal_switching_field_upper_bound_MV_per_cm": null}, "structure": {"cell": {"a": 7.838, "b": 10.487, "c": 5.538, "beta": 133.85}, "sites": [["Mn", "2a", 0, 0, 0], ["Al", "2a", 0, 0.5057, 0], ["Al", "2b", 0, 0.2635, 0.5], ["Se", "4c", 0.2343, 0.6416, 0.4818], ["S", "4c", 0.2249, 0.3796, 0.9786]], "relaxed_in": "r²SCAN", "starting_structure": "a calculated one from the Open Quantum Materials Database"}, "ground_state": {"method": "r²SCAN", "program": "dft", "energy_above_hull_meV_per_atom": 5, "magnetic_order": "antiferromagnetic"}, "notes_on_the_results": {"notes": ["This run failed a check, so its figures are only in these notes, as calculated, and aren't given as values. The route that was found is so long and so high that it says little of the crystal's own polarisation.", "The polarisation came out as 26.2 μC/cm², along −b. The polarisation is the change from the reference, a non-polar structure halfway to the reversed crystal, on the one branch that the Berry phase follows over 11 points of a path from there to the crystal, which are interpolated and not relaxed. It is the charge that this route carries, and one that moves other atoms, or turns whole molecules, can give another size or the opposite sign.", "Relaxed with its symmetry held, the reference has space group C2/m, and came out 377 meV per atom above the crystal.", "With its own axes and origin, it has a = 8.315 Å, b = 7.293 Å, c = 7.073 Å and beta = 125.53°, with Mn at 2a (0, 0, 0), Al at 4i (0.4176, 0, 0.2688), Se at 4e (0.25, 0.25, 0) and S at 4i (0.2666, 0, 0.4527).", "From the reference to the crystal, the crystal's sites move along the polarisation by Mn +1.36, Al1 −0.11, Al2 +0.01, Se −0.13 and S 0.00 Å, measured from the mean of the S atoms. The largest shift in any direction is 2.59 Å, of Al.", "Barrier to reversal: at most 726 meV per atom, at 45% of the way from the crystal to the reference. The points between the two are interpolated and not relaxed, so the hump may be far smaller or absent on a better path, and another route could be easier. Without the hump, the barrier would be the reference's own height.", "Ideal switching field: at most 1260 MV/cm, from the path's steepest slope of the energy against the polarisation, with the whole crystal turning over at once. Real crystals switch at far lower fields, by moving the walls between domains, if they don't break down first.", "The path has a gap at every point that was calculated, and the reference's is 1.02 eV.", "The search found only far references, which take a large shear, or a shift of over 1.2 Å for some atom or 0.56 Å as a root mean square. A real crystal may well not switch by so long a route.", "A path with a barrier of over 300 meV per atom doesn't show that a field could reverse the crystal.", "The remaining notes are on the crystal's structure and ground state.", "Without a U, the gap in r²SCAN of a compound with moments on an open d shell can be several times too narrow."]}, "run_times": {"this_property": ["The learned potential PET-OMat, screening of polarisation-switching paths (14 atoms, 5 paths): 32 s on 4 vCPUs (AMD EPYC).", "r²SCAN relaxation, 2 runs (14 atoms, spin-polarised): 21 s (30 k-points, 5 steps) and 27 s (32 k-points, 14 steps) on 16 vCPUs (Intel Xeon).", "r²SCAN single point (14 atoms, 126 k-points, spin-polarised): 17 s on 16 vCPUs (Intel Xeon).", "r²SCAN single point with band energies, 2 runs (14 atoms, 126 k-points, spin-polarised): 32 s (bands at 36 k-points) and 49 s (bands at 111 k-points) on 16 vCPUs (Intel Xeon).", "r²SCAN single point with Berry-phase polarisation, 11 runs (14 atoms, 90 k-points, spin-polarised): 15 to 34 s each on 16 vCPUs (Intel Xeon), summing to 4.7 min.", "Together these used 1.9 vCPU-hours."]}}